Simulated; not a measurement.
{"formula": "CaF2", "space_group": "Pnma", "property": "Seebeck coefficient against doping and temperature", "of": {"carriers": "electrons"}, "method": {"name": "Boltzmann equation at a constant relaxation time, on HSE06's bands with spin–orbit coupling", "program": "The DFT code and BoltzTraP2 26.3.1", "known_error": "In our only tests with gaps over 1 eV in r²SCAN, on three oxides and TiCoSb, whose gaps reach 2.2 eV, it fell short of all 14 measured coefficients, typically by a third. Our tests had bands that were fitted to HSE06's levels at fewer k-points."}, "notes": ["Each mass is that of one parabolic band with as many electrons and the same conductivity or Seebeck coefficient.", "The values without an axis are for grains of all orientations side by side.", "While one sign of carrier conducts, the coefficient depends on how the relaxation time changes with energy, and not on its length. The second set of values has scattering in proportion to the density of states, which in doped crystals missed measurements by more, nearly always falling short, and sometimes had the wrong sign.", "Doping only moves the Fermi level in the static crystal's bands, which is crude at 10²¹ per cm³. Phonon drag and polarons are left out, and whether the crystal can be so doped or so heated isn't calculated.", "The remaining notes are on the crystal's structure and ground state.", "A real form can lie above another if it is made at high pressure or temperature. DFT can also misrank two forms, as r²SCAN puts rutile above anatase, and hcp Co above bcc.", "The gap of a halide in r²SCAN is typically 25 to 35% too narrow, by our tests."], "caution": "Some of these results are doubtful; see the notes after them.", "structure": {"cell": {"a": 5.927, "b": 3.563, "c": 6.972}, "sites": [["Ca", "4c", 0.2492, 0.25, 0.111], ["F", "4c", 0.3573, 0.25, 0.426], ["F", "4c", 0.479, 0.25, 0.8355]], "relaxed_in": "r²SCAN", "starting_structure": "a calculated one from the Materials Project"}, "values": {"net_doping_per_cm3": [1e+18, 1e+19, 1e+20, 1e+21], "seebeck_coefficient_microvolt_per_K": {"300 K": [-414, -222, -73, null], "600 K": [-504, -308, -132, null], "900 K": [-560, -362, -178, -72]}, "seebeck_coefficient_with_scattering_by_density_of_states_microvolt_per_K": {"300 K": [-369, -181, -48, null], "600 K": [-457, -262, -93, null], "900 K": [-506, -309, -126, 11]}, "seebeck_coefficient_by_axis_microvolt_per_K": {"a": {"300 K": [-414, -222, -73, null], "600 K": [-504, -308, -131, null], "900 K": [-558, -361, -176, -70]}, "b": {"300 K": [-414, -222, -73, null], "600 K": [-504, -309, -133, null], "900 K": [-560, -363, -179, -69]}, "c": {"300 K": [-414, -222, -73, null], "600 K": [-504, -308, -132, null], "900 K": [-560, -363, -179, -77]}}, "conductivity_over_relaxation_time_1e18_per_ohm_m_s": {"300 K": [0.052, 0.51, 5.0, null], "600 K": [0.05, 0.5, 4.9, null], "900 K": [0.048, 0.48, 4.7, 35]}, "conductivity_over_relaxation_time_by_axis_1e18_per_ohm_m_s": {"a": {"300 K": [0.054, 0.53, 5.2, null], "600 K": [0.052, 0.52, 5.1, null], "900 K": [0.05, 0.5, 4.9, 35]}, "b": {"300 K": [0.052, 0.52, 5.0, null], "600 K": [0.051, 0.51, 4.9, null], "900 K": [0.049, 0.49, 4.8, 36]}, "c": {"300 K": [0.049, 0.48, 4.7, null], "600 K": [0.047, 0.47, 4.6, null], "900 K": [0.046, 0.46, 4.4, 35]}}, "fermi_level_above_the_conduction_band_bottom_eV": {"300 K": [-0.06, 0.01, 0.14, null], "600 K": [-0.17, -0.05, 0.12, null], "900 K": [-0.31, -0.13, 0.09, 0.5]}, "conductivity_mass_in_electron_masses": {"300 K": [0.55, 0.55, 0.57, null], "600 K": [0.56, 0.56, 0.58, null], "900 K": [0.58, 0.58, 0.6, 0.8]}, "seebeck_mass_in_electron_masses": {"300 K": [0.54, 0.54, 0.54, null], "600 K": [0.54, 0.54, 0.55, null], "900 K": [0.56, 0.56, 0.57, 0.83]}, "highest_power_factor_over_relaxation_time_1e10_W_per_m_K2_s": {"300 K": 3.0, "600 K": 8.6, "900 K": 18}, "doping_at_that_power_factor_per_cm3": {"300 K": 3e+19, "600 K": 9e+20, "900 K": 1e+21}, "seebeck_coefficient_at_that_power_factor_microvolt_per_K": {"300 K": -135, "600 K": -51, "900 K": -72}, "with_a_coefficient_of_at_least_100_microvolt_per_K": {"highest_power_factor_over_relaxation_time_1e10_W_per_m_K2_s": {"600 K": 8.5, "900 K": 16}, "doping_at_that_power_factor_per_cm3": {"600 K": 1e+20, "900 K": 4e+20}, "seebeck_coefficient_at_that_power_factor_microvolt_per_K": {"600 K": -134, "900 K": -101}}, "gap_of_these_bands_eV": 10.01}, "ground_state": {"method": "r²SCAN", "program": "dft", "energy_above_hull_meV_per_atom": 35, "magnetic_order": "none"}, "notes_on_the_results": {"notes": ["HSE06's levels were calculated at every k-point. A rough fit to them, from r²SCAN's bands, served only to choose the first of those k-points.", "The bands have a gap of 10.01 eV, against a gap of 8.72 eV in r²SCAN with spin–orbit coupling.", "Within 0.3 eV of their bottom, the conduction bands have minima at Γ (one valley).", "The sums count the calculated bands' states within 1.2 eV of the band edges, with BoltzTraP2's limit on the Fermi function's argument (fd._FD_XMAX) set to 60. For the second set, our script finds the mean squared velocity at each energy in bins of 0.005 meV, on up to eight randomly shifted k-meshes.", "BoltzTraP2 interpolated the bands from 145 k-points that symmetry leaves distinct, and misses further points near the edges by about 2 meV. As a check, the sums were repeated with those further points in the interpolation, with other random shifts. That changes the given tables of Seebeck coefficients and conductivities by 1% or less, with a coefficient's size taken as at least 86 μV/K and at most 500.", "A null Seebeck coefficient at one doping is where the Fermi level would lie over 0.5 eV beyond the gap, which wasn't calculated.", "The highest power factor is sought among the dopings of 10¹⁷ to 10²¹ per cm³ that give the coefficient the carriers' own sign, and leave the Fermi level within 0.5 eV of the gap. At 600 and 900 K it is still rising at one of those limits. At 600 and 900 K its coefficient is under 100 μV/K in size, so the carriers' own conduction of heat would leave a poor thermoelectric.", "The remaining notes are on the crystal's structure and ground state.", "The crystal lies 35 meV per atom above another structure of this formula, a measured one (COD 2300449) in space group Fm-3m."]}, "run_times": {"this_property": ["r²SCAN+SOC single point with band energies, 7 runs (12 atoms, 60 k-points): from 6 s (bands at 9 k-points) to 15 s (bands at 69 k-points) on 16 vCPUs (AMD EPYC), summing to 81 s.", "r²SCAN+SOC single point with band energies (12 atoms, 60 k-points, bands at 4 k-points): 12 s on 4 vCPUs (AMD EPYC).", "Gaussian-process model of a hybrid's correction to the bands, 5 runs: 2 to 5 s each on 4 vCPUs (AMD EPYC), summing to 16 s.", "HSE06+SOC single point with band energies, 7 runs (12 atoms, 45 k-points, light settings): from 60 s (bands at 4 k-points) to 12 min (bands at 114 k-points) on 16 vCPUs, summing to 29 min.", "BoltzTraP2, band interpolation and Boltzmann transport, 2 runs (12 atoms, 18 bands): 64 s (165 irreducible k-points) and 70 s (145 irreducible k-points) on 4 vCPUs (Intel Xeon).", "BoltzTraP2, band interpolation and search for valleys (12 atoms, 18 bands, 145 irreducible k-points): 3 s on 4 vCPUs (Intel Xeon).", "Together these used 8.4 vCPU-hours."]}}